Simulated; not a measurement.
{"formula": "La2Cu4Ga3Ge", "space_group": "P-4m2", "property": "relaxed structure and formation energy", "method": {"name": "r²SCAN", "program": "dft", "known_error": "On alloys and other crystals with few anions or none in our tests, it missed measured formation enthalpies by 0.05 eV per atom and volumes by 1.5% on average. Its competing phases and elements may have used any of our builds. Put on one zero, their energies agreed within 0.13 meV per atom in nine of ten, but about one magnetic run in fifty ended in another state."}, "notes": ["A learned potential took the relaxation's first steps, and DFT finished it. No distortion of lower symmetry was looked for, except any that an order of spins or orbitals brings, so the crystal may be unstable against one.", "The hull is built from a list of measured and predicted phases of these elements, in the same method. Most of those were relaxed by a learned potential and then loosely by DFT, which in a few left the potential's cell as it was.", "In our tests the cohesive energies of 22 transition metals missed by 0.4 eV per atom on average, and a compound carries its elements' errors in proportion.", "The states at the Fermi level are averaged over about 0.1 eV.", "A label such as Cu1 counts that element's sites, in the structure's order.", "The formation energy is relative to double hcp La, fcc Cu, α-Ga and diamond Ge.", "Our list of phases has no other structure of this formula, so none was compared."], "structure": {"cell": {"a": 4.279, "c": 9.986}, "sites": [["La", "2g", 0, 0.5, 0.2486], ["Cu", "1a", 0, 0, 0], ["Cu", "1b", 0.5, 0.5, 0], ["Cu", "2g", 0, 0.5, 0.6282], ["Ga", "1c", 0.5, 0.5, 0.5], ["Ga", "2g", 0, 0.5, 0.8756], ["Ge", "1d", 0, 0, 0.5]], "relaxed_in": "r²SCAN", "before_relaxation": {"source": "a calculated one from the Alexandria database", "space_group": "P-4m2", "cell": {"a": 4.325, "c": 9.985}, "sites": [["La", "2g", 0, 0.5, 0.2484], ["Cu", "1a", 0, 0, 0], ["Cu", "1b", 0.5, 0.5, 0], ["Cu", "2g", 0, 0.5, 0.6278], ["Ga", "1c", 0.5, 0.5, 0.5], ["Ga", "2g", 0, 0.5, 0.8745], ["Ge", "1d", 0, 0, 0.5]]}}, "values": {"formation_energy_eV_per_atom": -0.486, "energy_above_hull_meV_per_atom": 49, "cohesive_energy_eV_per_atom": 4.07, "band_gap_eV": 0.0, "states_at_fermi_level_per_eV_per_atom": 0.49, "unenhanced_sommerfeld_coefficient_mJ_per_K2_per_mol_of_atoms": 1.15, "density_g_per_cm3": 7.39, "volume_Å3_per_atom": 18.28, "magnetic_order": "none", "dimensions_of_bonding": 3, "is_polar": false, "nearest_neighbours_Å": {"Cu–Ga": 2.47, "Cu–Ge": 2.49, "La–Cu": 3.27}, "neighbours": {"La": "8 Cu (4 at 3.27 and 4 at 3.28 Å), 6 Ga (4 at 3.27 and 2 at 3.30 Å) and 2 Ge at 3.30 Å", "Cu1 and Cu2": "4 Ga at 2.47 Å, 4 Cu at 3.03 Å and 4 La at 3.28 Å [distorted cuboctahedron]", "Cu3": "3 Ga (1 at 2.47 and 2 at 2.49 Å), 2 Ge at 2.49 Å and 4 La at 3.27 Å", "Ga1": "4 Cu at 2.49 Å, 4 Ge at 3.03 Å and 4 La at 3.30 Å", "Ga2": "5 Cu at 2.47 Å and 4 La at 3.27 Å", "Ge": "4 Cu at 2.49 Å, 4 Ga at 3.03 Å and 4 La at 3.30 Å"}, "shortest_distances_of_other_pairs_Å": {"Ga–Ga": 3.91}, "lowest_mixture_of_other_formulas": [{"formula": "LaCu9Ga4", "space_group": "I4/mcm", "share_of_atoms": 0.4, "formation_energy_eV_per_atom": -0.272, "structure_is_by_analogy": true}, {"formula": "LaGa2", "space_group": "P6/mmm", "share_of_atoms": 0.214, "formation_energy_eV_per_atom": -0.819, "structure_is_from": "the Materials Project"}, {"formula": "LaCu2GaGe", "space_group": "P4/nmm", "share_of_atoms": 0.214, "formation_energy_eV_per_atom": -0.57, "structure_is_from": "OQMD"}, {"formula": "LaCuGe", "space_group": "P6_3/mmc", "share_of_atoms": 0.171, "formation_energy_eV_per_atom": -0.743, "structure_is_by_analogy": true}], "energy_above_that_mixture_meV_per_atom": 49}, "notes_on_the_results": {"notes": ["No lower state came from starting with parallel or opposed spins."]}, "run_times": {"relaxation_and_ground_state": ["The learned potential PET-MAD, first guess at the structure, which DFT may not use (10 atoms): 11 s on 4 vCPUs (Intel Xeon).", "r²SCAN single point, 8 runs (10 atoms): from 12 s (196 k-points, light settings) to 33 s (192 k-points, spin-polarised, light settings) on 4 vCPUs (AMD EPYC), summing to 2.9 min.", "r²SCAN single point, 4 runs (20 atoms, spin-polarised, light settings): from 19 s (98 k-points) to 35 s (96 k-points) on 16 vCPUs, summing to 95 s.", "r²SCAN relaxation (10 atoms, 216 k-points, 5 steps): 29 s on 4 vCPUs (AMD EPYC).", "r²SCAN single point with band energies (10 atoms, 256 k-points, bands at 126 k-points): 15 s on 16 vCPUs (AMD EPYC).", "Together these used 44 vCPU-minutes."]}}